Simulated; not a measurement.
{"formula": "Rb5CdF8", "space_group": "I-4", "property": "relaxed structure and formation energy", "method": {"name": "r²SCAN", "program": "dft", "known_error": "On oxides and halides in our tests, it missed measured formation enthalpies by 0.07 eV per atom and volumes by 1% on average. Its competing phases and elements may have used any of our builds. Put on one zero, their energies agreed within 0.13 meV per atom in nine of ten, but about one magnetic run in fifty ended in another state."}, "notes": ["The hull is built from a list of measured and predicted phases of these elements, in the same method. Most of those were relaxed by a learned potential and then loosely by DFT, which in a few left the potential's cell as it was.", "The states at the Fermi level are averaged over about 0.1 eV.", "A label such as Rb1 counts that element's sites, in the structure's order.", "The formation energy is relative to bcc Rb, hcp Cd and F₂ molecules.", "Our list of phases has no other structure of this formula, so none was compared.", "r²SCAN can give a metal moments that are too large, or that the real one lacks, and can choose the wrong order."], "caution": "Some of these results are doubtful; see the notes after them.", "structure": {"cell": {"a": 7.919, "c": 8.124}, "sites": [["Rb", "2a", 0, 0, 0], ["Rb", "8g", 0.1163, 0.2403, 0.6346], ["Cd", "2c", 0, 0.5, 0.25], ["F", "8g", 0.0775, 0.2234, 0.2956], ["F", "8g", 0.0599, 0.3503, 0.9831]], "relaxed_in": "r²SCAN", "before_relaxation": {"source": "a calculated one from the Alexandria database", "space_group": "I-4", "cell": {"a": 8.118, "c": 8.416}, "sites": [["Rb", "2a", 0, 0, 0], ["Rb", "8g", 0.1245, 0.2467, 0.6281], ["Cd", "2c", 0, 0.5, 0.25], ["F", "8g", 0.0674, 0.2344, 0.2935], ["F", "8g", 0.0672, 0.3424, 0.9636]]}}, "values": {"formation_energy_eV_per_atom": -2.57, "energy_above_hull_meV_per_atom": 69, "cohesive_energy_eV_per_atom": 3.42, "band_gap_eV": 0.0, "states_at_fermi_level_per_eV_per_atom": 0.74, "unenhanced_sommerfeld_coefficient_mJ_per_K2_per_mol_of_atoms": 1.73, "density_g_per_cm3": 4.51, "volume_Å3_per_atom": 18.19, "magnetic_order": "ferromagnetic", "kind_of_order_is_decided_in_this_method": false, "net_moment_μB_per_formula_unit": 1.0, "dimensions_of_bonding": 3, "is_polar": false, "nearest_neighbours_Å": {"Cd–F": 2.3, "Rb–F": 2.72}, "neighbours": {"Rb1": "8 F (4 at 2.82 and 4 at 3.05 Å)", "Rb2": "8 F at 2.72 to 3.04 Å", "Cd": "8 F (4 at 2.30 and 4 at 2.52 Å)", "F1": "1 Cd at 2.30 Å and 5 Rb at 2.72 to 3.05 Å", "F2": "1 Cd at 2.52 Å and 5 Rb at 2.72 to 3.00 Å"}, "shortest_distances_of_other_pairs_Å": {"Rb–Rb": 3.64, "Rb–Cd": 3.71}, "lowest_mixture_of_other_formulas": [{"formula": "Rb2CdF4", "space_group": "I4/mmm", "share_of_atoms": 0.5, "formation_energy_eV_per_atom": -2.763, "structure_is_by_analogy": true}, {"formula": "RbF", "space_group": "Fm-3m", "share_of_atoms": 0.286, "formation_energy_eV_per_atom": -2.87, "structure_is_from": "the Materials Project"}, {"formula": "RbF2", "space_group": "I4/mmm", "share_of_atoms": 0.214, "formation_energy_eV_per_atom": -2.038, "structure_is_from": "Alexandria"}], "energy_above_that_mixture_meV_per_atom": 69}, "notes_on_the_results": {"notes": ["DFT reaches this structure both by itself and after a learned potential has taken the relaxation's first steps. No distortion of lower symmetry was looked for, except any that an order of spins or orbitals brings, so the crystal may be unstable against one.", "The magnetic order is undecided, since the lowest states are too close to rank with confidence.", "Its Fermi level lies less than 0.1 eV below a gap of about 5.7 eV, with 1 hole between them for every 14 atoms. The crystal's carriers and moments are those of holes in its anions' p bands. A functional without exact exchange spreads such holes too far, and so can a hybrid on the same symmetric structure. A real crystal would probably trap them, on single anions or in bonds between two, and not be a magnetic metal."]}, "run_times": {"relaxation_and_ground_state": ["The learned potential PET-MAD, first guess at the structure, which DFT may not use (14 atoms): 10 s on 4 vCPUs (AMD EPYC).", "r²SCAN single point, 6 runs (14 atoms): from 14 s (128 k-points, spin-polarised, light settings) to 35 s (72 k-points, spin-polarised, light settings) on 4 vCPUs, summing to 2.2 min.", "r²SCAN single point, 10 runs (spin-polarised): from 8 s (28 atoms, 36 k-points, light settings) to 46 s (28 atoms, 64 k-points, light settings) on 16 vCPUs, summing to 3.5 min.", "r²SCAN relaxation, 2 runs (14 atoms, spin-polarised, 6 steps): 10 s (4×4×4 k-mesh) and 97 s (192 k-points) on 16 vCPUs.", "r²SCAN single point with band energies, 2 runs (14 atoms, 7×7×7 k-mesh, spin-polarised): 18 s (bands at 12 k-points) and 40 s (bands at 125 k-points) on 16 vCPUs (Intel Xeon).", "Together these used 1.8 vCPU-hours."]}}